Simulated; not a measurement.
{"formula": "LaPdSb", "space_group": "P6_3/mmc", "property": "phonon-limited electrical resistivity", "method": {"name": "An attempt at harmonic phonons and their coupling to the electrons by linear response in r²SCAN, without spin–orbit coupling", "program": "dft", "known_error": "In our tests, several metals that have been made had an imaginary phonon in PBEsol, and of the 48 that didn't, three had one in r²SCAN."}, "notes": ["The second relaxation and the linear response have no dispersion forces."], "values": {"resistivity_300K_microohm_cm": null}, "structure": {"cell": {"a": 4.612, "c": 8.206}, "sites": [["La", "2a", 0, 0, 0], ["Pd", "2c", "1/3", "2/3", 0.25], ["Sb", "2d", "1/3", "2/3", 0.75]], "relaxed_in": "r²SCAN+rVV10", "starting_structure": "a calculated one from the Materials Project"}, "ground_state": {"method": "r²SCAN+rVV10", "program": "dft", "energy_above_hull_meV_per_atom": 0, "magnetic_order": "none"}, "notes_on_the_results": {"notes": ["No value is given. In r²SCAN it has an imaginary harmonic phonon, of 2.6i meV at Γ. The crystal may distort, or be held by its atoms' own motion, or the functional may be wrong. A mode this small can also come from too few k-points. In that phonon, Pd has 67% of the atoms' mean square displacement and Sb 31%. That displacement is 100% along c. Of the mean square motion between Pd and its nearest neighbours (Sb), nearly all is across the bonds. For the linear response, the crystal was first relaxed again in r²SCAN, where its volume is 1.5% larger."]}, "run_times": {"this_property": ["r²SCAN single point, 2 runs (6 atoms): 5 s (75 k-points) and 12 s (726 k-points) on 4 vCPUs (AMD EPYC).", "r²SCAN relaxation (6 atoms, 320 k-points, 4 steps): 12 s on 4 vCPUs (AMD EPYC).", "r²SCAN DFPT electron–phonon coupling with its ground state, Boltzmann resistivity and Eliashberg equations, stopped early after an imaginary phonon (6 atoms, 144 k-points, 18-point q-mesh): 95 s on 16 vCPUs (AMD EPYC).", "Together these used 27 vCPU-minutes."]}}